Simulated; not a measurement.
{"material": "W(110) on Pt₂Si(100) (ThH₂ structure)", "family": "metal films on silicides and a germanide", "design": {"metal": "W(110)", "substrate": "Pt2Si(100)"}, "interface": "W(110) on Pt₂Si(100) (ThH₂ structure)", "metal_structure": "bcc", "model": "A clean film on a clean face, at 0 K. It is strained to a common cell with at least six of its atoms to a layer, and never to a smaller one or a multiple of that, even where the two lattices match, so it usually meets the face at many different sites. The work of adhesion is the work to part them, or twice the metal's surface energy if that is less. The contact angle follows from it by the Young–Dupré equation.", "method": "r²SCAN+rVV10 with PAW at 450 eV, in the DFT code. The learned potential PET-MAD searched for the face's reconstruction and the film's placing, and DFT relaxed the lowest that it found, with the ceramic's lower half held and the film's outer layers rigid. There is no dipole correction. Each material's crystal and surface energy, and an insulator's band edges, were calculated once beforehand, and aren't among this design's timed runs.", "check_against_measurements": {"summary": "No measurement of wetting was found for these crystals, so the values are unchecked. On insulating oxides and halides, the same method's changes were 0.73 J/m² off, against 0.84 for predicting none.", "properties": {}}, "work_of_adhesion_J_per_m2": 4.31, "work_to_part_J_per_m2": 4.31, "work_to_part_before_sides_relax_J_per_m2": 4.94, "work_to_part_by_PET_MAD_J_per_m2": 3.66, "given_back_as_sides_relax_J_per_m2": {"film": 0.14, "ceramic": 0.49}, "contact_angle_degrees": 84, "metal_surface_energy_J_per_m2": 3.91, "ceramic_surface_energy_mean_of_both_faces_J_per_m2": 2.01, "first_layer_above_highest_ceramic_atom_angstrom": 2.14, "first_layer_to_nearest_ceramic_atom": {"W–Pt": {"least_angstrom": 2.6, "mean_angstrom": 2.72, "film_atoms": 13, "film_atoms_near_the_least": 12, "near_means_within_angstrom": 0.35}, "W–Si": {"least_angstrom": 2.5, "mean_angstrom": 3.07, "film_atoms": 13, "film_atoms_near_the_least": 7, "near_means_within_angstrom": 0.35}}, "in_the_top_angstrom_of_a_cell_of_the_bare_face": "1 Si and 2 Pt", "area_angstrom2": 93.4, "film_principal_strains": [0.0335, -0.0165], "angle_as_laid_between_film_shortest_in_plane_bond_and_face_shortest_repeat_degrees": 9.5, "k_mesh": [4, 2, 1], "crystals": ["Pt₂Si is indexed in I4/mmm, with a = 3.935 Å, c = 5.933 Å, as DFT relaxed it. It started from the Crystallography Open Database's entry 1539010, which PET-MAD relaxed first."], "structure_relaxed_by_PET_MAD": {"cell_angstrom": [[3.935, 5.933, 0.0], [-11.804, 5.933, 0.0], [0.0, 0.0, 27.976]], "elements": ["Pt", "Pt", "Pt", "Pt", "Pt", "Pt", "Pt", "Pt", "Si", "Si", "Si", "Si", "Pt", "Pt", "Pt", "Pt", "Pt", "Pt", "Pt", "Pt", "Si", "Si", "Si", "Si", "Pt", "Pt", "Pt", "Pt", "Pt", "Pt", "Pt", "Pt", "Si", "Si", "Si", "Si", "Pt", "Pt", "Pt", "Pt", "Pt", "Pt", "Pt", "Pt", "Si", "Si", "Si", "Si", "Pt", "Pt", "Pt", "Pt", "Pt", "Pt", "Pt", "Pt", "Si", "Si", "Si", "Si", "W", "W", "W", "W", "W", "W", "W", "W", "W", "W", "W", "W", "W", "W", "W", "W", "W", "W", "W", "W", "W", "W", "W", "W", "W", "W", "W", "W", "W", "W", "W", "W", "W", "W", "W", "W", "W", "W", "W", "W", "W", "W", "W", "W", "W", "W", "W", "W", "W", "W", "W", "W"], "positions_angstrom": [[-5.905, 10.481, 5.615], [-5.905, 4.548, 5.615], [1.964, 4.548, 5.615], [-1.97, 4.548, 5.615], [-5.905, 7.312, 5.616], [-1.97, 7.312, 5.616], [-9.839, 7.312, 5.616], [-1.97, 1.379, 5.616], [-7.872, 5.931, 5.5], [-3.938, 5.931, 5.5], [3.931, 5.931, 5.5], [-0.003, 5.931, 5.5], [-7.871, 7.428, 7.544], [-3.936, 7.428, 7.544], [-0.002, 1.495, 7.544], [-0.002, 7.428, 7.544], [-7.871, 10.369, 7.544], [-7.871, 4.436, 7.544], [-0.002, 4.436, 7.544], [-3.936, 4.436, 7.544], [-5.904, 8.898, 7.466], [-1.969, 8.898, 7.466], [1.966, 2.966, 7.466], [-1.969, 2.966, 7.466], [-5.902, 10.383, 9.503], [-5.902, 4.45, 9.503], [1.967, 4.45, 9.503], [-1.967, 4.45, 9.503], [-5.902, 7.416, 9.503], [-1.967, 7.416, 9.503], [-9.836, 7.416, 9.503], [-1.967, 1.483, 9.503], [-7.869, 5.933, 9.503], [-3.935, 5.933, 9.503], [0.0, 0.0, 9.503], [0.0, 5.933, 9.503], [-7.838, 7.361, 11.547], [-3.898, 7.439, 11.452], [-0.035, 1.56, 11.448], [-0.065, 7.371, 11.532], [-7.854, 10.212, 11.397], [-7.859, 4.508, 11.512], [-0.035, 4.498, 11.605], [-3.912, 4.466, 11.454], [-5.846, 8.89, 11.506], [-1.96, 8.963, 11.491], [1.938, 2.936, 11.547], [-2.003, 2.939, 11.444], [-5.872, 10.486, 13.524], [-5.813, 4.65, 13.475], [2.197, 4.148, 13.635], [-2.275, 3.823, 13.638], [-5.622, 7.632, 13.594], [-2.096, 7.727, 13.578], [-9.948, 7.367, 13.58], [-2.152, 0.98, 13.516], [-7.746, 6.042, 13.572], [-3.658, 5.867, 13.481], [3.907, 5.854, 13.136], [-0.465, 5.835, 13.603], [-3.647, 7.089, 15.805], [-2.995, 9.753, 15.777], [-5.754, 9.256, 15.857], [-2.463, 12.434, 15.854], [-5.1, 12.019, 15.826], [-7.835, 11.639, 15.646], [-10.602, 11.266, 15.807], [-8.455, 8.852, 15.772], [-7.21, 14.432, 15.784], [-9.899, 14.049, 15.864], [-12.618, 13.47, 15.838], [-9.282, 16.748, 15.902], [-0.213, 10.324, 15.739], [-2.545, 5.963, 18.038], [-1.934, 8.687, 17.977], [-4.688, 8.193, 18.033], [-1.336, 11.394, 18.023], [-4.076, 10.923, 18.034], [-6.793, 10.494, 17.992], [-9.485, 10.053, 17.968], [-3.479, 13.67, 18.025], [-6.196, 13.238, 17.983], [-8.888, 12.793, 17.998], [-11.595, 12.36, 18.054], [-8.266, 15.549, 18.033], [-11.0, 15.099, 18.034], [-3.605, 7.08, 20.24], [-3.0, 9.818, 20.24], [-5.724, 9.361, 20.24], [-2.395, 12.556, 20.24], [-5.118, 12.1, 20.24], [-7.842, 11.643, 20.24], [-10.566, 11.187, 20.24], [-8.448, 8.905, 20.24], [-7.237, 14.382, 20.24], [-9.961, 13.925, 20.24], [-12.685, 13.469, 20.24], [-9.356, 16.664, 20.24], [-0.276, 10.274, 20.24], [-2.546, 5.938, 22.476], [-1.941, 8.677, 22.476], [-4.664, 8.22, 22.476], [-1.335, 11.415, 22.476], [-4.059, 10.959, 22.476], [-6.783, 10.502, 22.476], [-9.507, 10.046, 22.476], [-3.454, 13.697, 22.476], [-6.178, 13.241, 22.476], [-8.902, 12.784, 22.476], [-11.626, 12.328, 22.476], [-8.296, 15.522, 22.476], [-11.02, 15.066, 22.476]]}, "structure_relaxed_by_DFT": {"cell_angstrom": [[3.935, 5.933, 0.0], [-11.804, 5.933, 0.0], [0.0, 0.0, 27.976]], "elements": ["Pt", "Pt", "Pt", "Pt", "Pt", "Pt", "Pt", "Pt", "Si", "Si", "Si", "Si", "Pt", "Pt", "Pt", "Pt", "Pt", "Pt", "Pt", "Pt", "Si", "Si", "Si", "Si", "Pt", "Pt", "Pt", "Pt", "Pt", "Pt", "Pt", "Pt", "Si", "Si", "Si", "Si", "Pt", "Pt", "Pt", "Pt", "Pt", "Pt", "Pt", "Pt", "Si", "Si", "Si", "Si", "Pt", "Pt", "Pt", "Pt", "Pt", "Pt", "Pt", "Pt", "Si", "Si", "Si", "Si", "W", "W", "W", "W", "W", "W", "W", "W", "W", "W", "W", "W", "W", "W", "W", "W", "W", "W", "W", "W", "W", "W", "W", "W", "W", "W", "W", "W", "W", "W", "W", "W", "W", "W", "W", "W", "W", "W", "W", "W", "W", "W", "W", "W", "W", "W", "W", "W", "W", "W", "W", "W"], "positions_angstrom": [[-5.905, 10.481, 5.615], [-5.905, 4.548, 5.615], [1.964, 4.548, 5.615], [-1.97, 4.548, 5.615], [-5.905, 7.312, 5.616], [-1.97, 7.312, 5.616], [-9.839, 7.312, 5.616], [-1.97, 1.379, 5.616], [-7.872, 5.931, 5.5], [-3.938, 5.931, 5.5], [3.931, 5.931, 5.5], [-0.003, 5.931, 5.5], [-7.871, 7.428, 7.544], [-3.936, 7.428, 7.544], [-0.002, 1.495, 7.544], [-0.002, 7.428, 7.544], [-7.871, 10.369, 7.544], [-7.871, 4.436, 7.544], [-0.002, 4.436, 7.544], [-3.936, 4.436, 7.544], [-5.904, 8.898, 7.466], [-1.969, 8.898, 7.466], [1.966, 2.966, 7.466], [-1.969, 2.966, 7.466], [-5.902, 10.383, 9.503], [-5.902, 4.45, 9.503], [1.967, 4.45, 9.503], [-1.967, 4.45, 9.503], [-5.902, 7.416, 9.503], [-1.967, 7.416, 9.503], [-9.836, 7.416, 9.503], [-1.967, 1.483, 9.503], [-7.869, 5.933, 9.503], [-3.935, 5.933, 9.503], [0.0, 0.0, 9.503], [0.0, 5.933, 9.503], [-7.841, 7.386, 11.544], [-3.896, 7.462, 11.45], [-0.047, 1.536, 11.449], [-0.076, 7.378, 11.525], [-7.856, 10.238, 11.404], [-7.853, 4.521, 11.513], [-0.021, 4.462, 11.6], [-3.907, 4.458, 11.45], [-5.842, 8.912, 11.469], [-1.959, 8.988, 11.466], [1.937, 2.926, 11.506], [-2.013, 2.913, 11.423], [-5.874, 10.507, 13.491], [-5.803, 4.738, 13.441], [2.158, 4.152, 13.617], [-2.189, 3.851, 13.582], [-5.65, 7.665, 13.546], [-2.095, 7.812, 13.557], [-9.952, 7.367, 13.545], [-2.155, 1.007, 13.48], [-7.766, 6.076, 13.561], [-3.611, 5.882, 13.459], [3.889, 5.856, 13.141], [-0.498, 5.857, 13.556], [-3.642, 7.083, 15.757], [-3.0, 9.752, 15.699], [-5.734, 9.259, 15.807], [-2.45, 12.436, 15.815], [-5.112, 12.013, 15.805], [-7.839, 11.622, 15.631], [-10.585, 11.264, 15.78], [-8.425, 8.838, 15.7], [-7.226, 14.433, 15.729], [-9.924, 14.02, 15.819], [-12.604, 13.474, 15.792], [-9.258, 16.742, 15.877], [-0.212, 10.304, 15.677], [-2.535, 5.947, 17.975], [-1.93, 8.671, 17.918], [-4.676, 8.185, 17.977], [-1.333, 11.376, 17.952], [-4.063, 10.908, 17.978], [-6.78, 10.481, 17.941], [-9.478, 10.035, 17.896], [-3.466, 13.67, 17.968], [-6.19, 13.233, 17.914], [-8.886, 12.781, 17.945], [-11.585, 12.35, 18.005], [-8.264, 15.53, 17.98], [-10.997, 15.085, 17.975], [-3.597, 7.068, 20.181], [-2.992, 9.806, 20.181], [-5.716, 9.35, 20.181], [-2.386, 12.544, 20.181], [-5.11, 12.088, 20.181], [-7.834, 11.632, 20.181], [-10.558, 11.175, 20.181], [-8.44, 8.893, 20.181], [-7.229, 14.37, 20.181], [-9.953, 13.913, 20.181], [-12.677, 13.457, 20.181], [-9.348, 16.652, 20.181], [-0.268, 10.262, 20.181], [-2.538, 5.927, 22.417], [-1.932, 8.665, 22.417], [-4.656, 8.209, 22.417], [-1.327, 11.403, 22.417], [-4.051, 10.947, 22.417], [-6.775, 10.49, 22.417], [-9.499, 10.034, 22.417], [-3.446, 13.685, 22.417], [-6.17, 13.229, 22.417], [-8.894, 12.772, 22.417], [-11.618, 12.316, 22.417], [-8.288, 15.511, 22.417], [-11.012, 15.054, 22.417]]}, "notes_on_the_results": {"warnings": ["The ceramic itself would cleave for less than the work of adhesion, at 4.01 J/m²."]}, "run_times": ["search of a film's placings with PET-MAD (112 atoms): 100 s on 16 vCPUs (AMD EPYC).", "r²SCAN+rVV10 relaxation of a slab, 5 runs (52 to 112 atoms): 29 to 523 s each on 16 vCPUs (AMD EPYC, Intel Xeon)."]}